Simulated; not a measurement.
{"formula": "Ca9Sn3N2", "space_group": "P-3m1", "property": "lattice thermal conductivity", "of": {"temperature_K": 300}, "method": {"name": "the phonons' Boltzmann equation with three-phonon, four-phonon and isotope scattering but none by electrons or spins, and wave-like tunnelling between branches, on forces from r²SCAN", "program": "The DFT code, phono3py 4.13 and FourPhonon 1.3, with our own scripts for the force constants", "known_error": "In our test on six metals, against the lattice's part in published calculations that have the electrons' scattering, three came within 15% and three were about 2 to 4 times too high, and four carbides and nitrides that we checked for their high values were 4 to 9 times too high."}, "notes": ["The crystal is taken as perfectly ordered, and any mixing of its elements on one kind of site, as in a solid solution, would usually lower the conductivity, and greatly if their masses differ widely.", "The conductivity is a mean over directions, for the perfect lattice as it is at 0 K, whether or not that survives to this temperature.", "The force constants were fitted to the forces in 86 randomly displaced supercells, without the long-range forces of Born charges, which need a gap.", "The forces are those of the ferromagnetic state that was calculated, at 0 K. Heat that the spins carry is left out, and so is their scattering of phonons. That scattering would lower the lattice's part, above all where the spins are disordered.", "In r²SCAN the crystal has no gap, or one of under 0.1 eV. Heat that electrons carry, which is most of a good metal's, is left out, and so is their scattering of phonons. In our test, InAs, InSb and black phosphorus, whose calculated gaps are under 0.1 eV, came within 13% of their measured conductivities. Cu, TiC and θ-TaN came within 15% of the lattice's part in published calculations that have that scattering, but W was 4 times as high. Al was about 2 to 3.5 times as high as published even without it. TiN, HfN, TaC and NbC, which were checked for their high values, were 4 to 9 times as high as published lattice parts.", "The strongest bonds set the cubic forces' share, which says little of a loosely held atom.", "The carriers' medians are weighted by the heat that each mode carries, and that of the free path needn't be the product of the other two. These medians follow whichever modes still carry the heat, so more scattering can raise them.", "Branches are counted from the lowest at each wavevector.", "The phonons' mesh has 567 wavevectors, and a listed mode's share of the heat is that of all its equivalent wavevectors together. The modes nearest Γ also stand for the longer waves that the mesh misses, so their shares, and those of the lowest frequencies, depend on the mesh.", "Tunnelling between branches is in the conductivity, and is left out of the shares of the heat and of the medians.", "An element's sites are numbered in the order in which the structure lists them.", "The heat capacity and the diffusivity too are the vibrations' alone.", "The supercells' electrons are smeared by 0.2 eV, which weakens any anomaly that comes from the Fermi surface.", "Wavevectors q are in the reciprocal axes of the conventional cell.", "The values leave out spin–orbit coupling.", "The remaining notes are on the crystal's structure and ground state.", "r²SCAN can give a metal moments that are too large, or that the real one lacks, and can choose the wrong order."], "structure": {"cell": {"a": 6.966, "c": 8.562}, "sites": [["Ca", "3e", 0.5, 0, 0], ["Ca", "6i", 0.1751, 0.8249, 0.3203], ["Sn", "1a", 0, 0, 0], ["Sn", "2d", "1/3", "2/3", 0.661], ["N", "2d", "1/3", "2/3", 0.1667]], "relaxed_in": "r²SCAN", "starting_structure": "a calculated one from the Alexandria database"}, "values": {"conductivity_W_per_m_K": 3.2, "conductivity_by_axis_W_per_m_K": {"a": 3.3, "b": 3.3, "c": 3.0}, "isotopically_pure_conductivity_W_per_m_K": 3.2, "conductivity_in_100_nm_grains_W_per_m_K": 2.3, "conductivity_by_axis_within_one_100_nm_grain_W_per_m_K": {"a": 2.4, "b": 2.4, "c": 2.1}, "frequency_below_which_heat_is_carried_in_100_nm_grains_cm-1": {"50%": 60, "90%": 157}, "percent_of_heat_by_the_lowest_three_branches_in_100_nm_grains": 59, "lattice_thermal_diffusivity_mm2_per_s": 2.1, "isochoric_heat_capacity_MJ_per_m3_K": 1.49, "heat_carriers": {"median_free_path_nm": 38, "median_speed_km_per_s": 2.6, "median_lifetime_ps": 13, "percent_of_heat_capacity_that_carries_half_the_heat": 1.0}, "frequency_below_which_heat_is_carried_cm-1": {"50%": 51, "90%": 132}, "percent_of_heat_by_frequency_cm-1": {"0 to 20": 8, "20 to 40": 29, "40 to 60": 27, "60 to 80": 12, "80 to 100": 4, "100 to 120": 7, "120 to 140": 5, "140 to 160": 1, "160 to 180": 2, "over 180": 5}, "percent_of_heat_by_branch": {"1": 25, "2": 21, "3": 24, "4": 3, "5": 1, "6": 1, "7 to 42": 25}, "modes_that_carry_the_most_heat": [{"branch": 3, "at": "q = (1/9, 0, 0)", "equivalent_wavevectors": 6, "frequency_cm-1": 31, "speed_km_per_s": 4.9, "lifetime_ps": 34, "percent_of_heat": 6.1}, {"branch": 3, "at": "q = (1/9, 0, 1/7)", "equivalent_wavevectors": 6, "frequency_cm-1": 38, "speed_km_per_s": 4.3, "lifetime_ps": 32, "percent_of_heat": 3.8}, {"branch": 3, "at": "q = (0, 1/9, 1/7)", "equivalent_wavevectors": 6, "frequency_cm-1": 41, "speed_km_per_s": 4.6, "lifetime_ps": 25, "percent_of_heat": 3.3}, {"branch": 1, "at": "q = (1/9, 0, 0)", "equivalent_wavevectors": 6, "frequency_cm-1": 17, "speed_km_per_s": 2.8, "lifetime_ps": 48, "percent_of_heat": 2.8}, {"branch": 2, "at": "q = (1/9, 0, 0)", "equivalent_wavevectors": 6, "frequency_cm-1": 19, "speed_km_per_s": 3.1, "lifetime_ps": 36, "percent_of_heat": 2.6}, {"branch": 3, "at": "q = (1/9, 1/9, 1/7)", "equivalent_wavevectors": 12, "frequency_cm-1": 56, "speed_km_per_s": 3.9, "lifetime_ps": 15, "percent_of_heat": 2.4}, {"branch": 3, "at": "q = (0, 0, 1/7)", "equivalent_wavevectors": 2, "frequency_cm-1": 29, "speed_km_per_s": 5.0, "lifetime_ps": 36, "percent_of_heat": 2.2}, {"branch": 1, "at": "q = (1/9, 1/9, 1/7)", "equivalent_wavevectors": 12, "frequency_cm-1": 35, "speed_km_per_s": 3.0, "lifetime_ps": 20, "percent_of_heat": 1.9}], "heat_capacity_weighted_anharmonic_linewidth_percent_of_frequency": 2.0, "cubic_forces_at_classical_thermal_displacements_percent_of_harmonic": 16, "four_phonon_percent_of_heat_carrying_phonons_scattering": 9, "tunnelling_percent_of_conductivity": 7}, "ground_state": {"method": "r²SCAN", "program": "dft", "energy_above_hull_meV_per_atom": 0, "magnetic_order": "ferromagnetic"}, "notes_on_the_results": {"notes": ["The conductivity would be 11% higher without four-phonon scattering, and unchanged in the relaxation-time approximation.", "Our own correction for the longest sound waves, which phono3py's mesh samples poorly, gives 12% of the conductivity.", "The grains' walls are taken to scatter every phonon. The conductivity in grains includes 0.22 W/(m K) of tunnelling, which was calculated again with the walls' scattering added to the modes' widths. The values by axis within one grain include tunnelling.", "Tunnelling isn't calculated again for the mean values without four-phonon scattering and with one isotope of each element, but is held at 0.22 W/(m K).", "By the fitted force constants, the lowest optical mode at Γ is 73 cm⁻¹, with 82% of its kinetic energy on Ca (56% on Ca1 and 26% on Ca2) and 18% on Sn; and the lowest mode of the waves that double the cell, at A, is 45 cm⁻¹, moving the atoms mostly perpendicular to c, with 48% of its kinetic energy on Sn (29% on Sn1 and 19% on Sn2) and 48% on Ca (28% on Ca1 and 20% on Ca2). A mode can be low because its atoms are heavy, so these shares needn't show which atom is held most loosely.", "A separate calculation of its harmonic spectrum, by frozen waves, found no imaginary mode at its own wavevectors."]}, "run_times": {"this_property": ["Drawing of randomly displaced supercells: 2 s on 4 vCPUs (AMD EPYC).", "r²SCAN single point, 90 runs (spin-polarised): from 45 s (42 atoms, 12 k-points) to 8.1 min (70 atoms, 40 k-points) on 16 vCPUs (AMD EPYC), summing to 3.1 h.", "phono3py and FourPhonon, phonon Boltzmann transport with three-phonon scattering and randomly sampled four-phonon processes, after a fit of force constants to given forces (14 atoms, 567 three-phonon q-points): 3.8 min on 16 vCPUs (AMD EPYC).", "Together these used 51 vCPU-hours."]}}